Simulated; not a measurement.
{"material": "A free film of tetragonal (P4₂/nmc) ZrO2 with (100) faces, 8 layers of cations thick, in a 1×2 cell, at its crystal's own lattice, bare", "series": ["A free film of tetragonal (P4₂/nmc) ZrO2 with (100) faces, 8 layers of cations thick, at its crystal's own lattice, bare. What changes is the cell, in which a larger one allows more reconstructions.", "A free film of a compound in the phase tetragonal (P4₂/nmc) with (100) faces, 8 layers of cations thick, in a 1×2 cell, at its crystal's own lattice, bare. What changes is the compound."], "method": "Plane-wave PAW DFT in VASP 6.6.1, with static nuclei and a 600 eV cutoff, on a neutral periodic film of Zr32O64 with 14 Å of vacuum and a dipole correction. It was cut from the crystal's r²SCAN+rVV10 structure (indexed on a cell of 3.595, 3.595 and 5.204 Å at 90.0°, 90.0° and 90.0°), with a face of 5.204 × 14.379 Å at 90.0°. Energies are on a 2×1 k-mesh that is shifted off Γ. Levels are on a 2×1 one with Γ, which can miss a band's edge, and so are HSE06's energies, as differences from r²SCAN+rVV10's. One-shot HSE06 is HSE06's energy and levels on r²SCAN+rVV10's orbitals, without self-consistency. There is no vibrational energy, substrate or electrode. The learned potential PET-MAD, with an electrostatic term of ours, relaxed 362 arrangements of a face on 1 cut between the layers of cations, with the inside held, and then 69 whole films. It also relaxed 2 starts made from the forms that like films take at another thickness or strain, in a smaller cell or in a like compound. With steps from PET-MAD, r²SCAN+rVV10 relaxed 5 structures, and this is the lowest that keeps the phase. The others ended +0.00, +0.14, -2.07 and -2.08 eV from it. One that only DFT keeps may have little or no barrier against leaving its phase. No larger cell was searched, and no other phase unless this film or a like one fell into it. Every atom was free, with no symmetry. The other functionals' values are single points on that structure and on its crystal's. By our own marks, a film keeps its phase if at most a twentieth of its middle layers' bonds break, as few are new, and as vectors they lie within 0.3 Å of the crystal's on average, and keep 40% of the differences between their lengths. A bond that moves by over 1.2 Å counts as broken.", "known_errors": ["r²SCAN+rVV10's bare surface energies, as means over Wulff shapes, against 17 measured on oxides, nearly all by calorimetry on powders: 28% off on average (our mark is 25%), and 7 are too large in size; the changes between them are 79% off (mark 50%), and 37 of 49 go the right way. This missed our marks. The measurements disagree too: monoclinic ZrO2 has 3.45 J/m² by its heat of solution (Radha et al., 2009), and 1.93 by that of adsorbing water (Drazin and Castro, 2015).", "r²SCAN+rVV10's shifts of the outer atoms, against 18 from diffraction on TiO2, Al2O3, MgO and ZnO: 64% off on average (our mark is 40%), and 12 are too large in size; 16 of 18 have the right sign. This missed our marks.", "The crystals' ionisation energies in HSE06, one-shot or self-consistent, against 9 from photoemission on oxides and GaN: 7% off on average (our mark is 10%), and 3 are too large in size; the changes between them are 71% off (mark 50%), and 24 of 27 go the right way. This missed our marks.", "A search with twice the effort, from another seed, found a lower form, by over 0.02 J/m², in 0 of 40 bare films that keep their phase. The largest gain was 0.00 J/m², or 0% of their mean surface energy.", "The records give the forms so found, but a film with no such start may have missed as much.", "In PBEsol, Quantum ESPRESSO's energies for each area differ from VASP's by 1.1% on average, in 82 of our bare films.", "On average over the 319 of our bare ZrO2 films that had both, one-shot HSE06 differs from self-consistent HSE06 by 0.2% in the energy for each area, +0.05 eV (+0.6%) in the ionisation energy and +0.12 eV (+2.4%) in the gap."], "doubts": ["Some of these results are doubtful; see the notes after them."], "thickness_at_the_crystal's_density_nm": 1.44, "r²SCAN+rVV10_phase": "Of the 192 bonds that its middle has as cut, it has broken 5, and it has made 0 new. As vectors they lie 0.24 Å from the crystal's, and have 82% of the differences between their lengths. The coordination there is 6.7. So it keeps its phase. It is only metastable, as another film that was found lies 2.08 eV a cell (65 meV per cation) lower in r²SCAN+rVV10, at the same lattice. Of the 192 bonds that that one's middle has as cut, it has broken 24, and it has made 0 new. As vectors they lie 0.39 Å from the crystal's, and have 119% of the differences between their lengths. The coordination there is 6.3. So it has left its phase, as it was cut. Of the compound's crystals that we calculated, each turned and strained to fit, the nearest to its middle is tetragonal (P4₂/nmc), with the atoms a root-mean-square 0.22 Å off, and the next is cubic P-43m (the rhombohedral R3m phase before any strain), at 0.29 Å. That is no close fit.", "energies": {"about": "The film's energy over that of its crystal, for the area of its two faces, so it's their mean.", "surface_energy_J_per_m2": {"r²SCAN+rVV10": 1.805, "r²SCAN": 1.558, "PBEsol": 1.464, "LDA": 1.728, "one-shot HSE06": 1.46, "spread_as_percent_of_the_main_value": 19}, "the_compound's_usual_phase": "monoclinic (P2₁/c)", "the_film's_energy_over_that_phase's_crystal_meV_per_cation": {"r²SCAN+rVV10": 587.6, "r²SCAN": 534.7, "PBEsol": 506.1, "LDA": 559.1, "one-shot HSE06": 522.7}, "its_own_crystal's_part_of_that_meV_per_cation": {"r²SCAN+rVV10": 60.9, "r²SCAN": 79.8, "PBEsol": 78.7, "LDA": 54.7, "one-shot HSE06": 96.6}}, "r²SCAN+rVV10_stress": {"about": "The film's stress beyond its crystal's, as the mean of its two faces. It's positive where a face would shrink, and x is along the cell's first axis.", "surface_stress_N_per_m": {"xx": 0.19, "yy": 7.81, "xy": -0.09}}, "levels_eV": {"the_top's_vacuum_over_the_bottom's": {"r²SCAN+rVV10": 0.41, "r²SCAN": 0.42, "PBEsol": 0.39, "LDA": 0.39}, "about_the_edges": "Against the vacuum beside each face. The film's own edges are its last filled and first empty levels, wherever in the film they lie. The crystal's edges are those of the bulk, placed by the mean potential at the middle layers' cations, so they leave out surface states and confinement.", "the_film's_own_edges": {"r²SCAN+rVV10": {"top": {"ionisation_energy": 6.17, "electron_affinity": 2.67}, "bottom": {"ionisation_energy": 5.76, "electron_affinity": 2.25}, "gap": 3.51}, "one-shot HSE06": {"top": {"ionisation_energy": 6.92, "electron_affinity": 2.22}, "bottom": {"ionisation_energy": 6.51, "electron_affinity": 1.81}, "gap": 4.7}}, "the_crystal's_edges": {"r²SCAN+rVV10": {"top": {"ionisation_energy": 7.09, "electron_affinity": 2.51}, "bottom": {"ionisation_energy": 6.68, "electron_affinity": 2.1}, "gap": 4.58}, "one-shot HSE06": {"top": {"ionisation_energy": 7.81, "electron_affinity": 2.02}, "bottom": {"ionisation_energy": 7.39, "electron_affinity": 1.61}, "gap": 5.79}}}, "r²SCAN+rVV10_structure": {"about": "Coordinations are Hoppe's effective ones, with their weighted bond lengths. An anion's charge is Bader's, with its hydrogens'. A face's anions are those down to 1.2 Å under its outer layer of cations.", "space_group_within_0.05_A": "P1", "its_cut_leaves_two_like_faces": true, "the_crystal": {"coordination": 6.7, "bond_A": 2.156, "bader_charge_e": 2.69, "anions": ["16 O on 4 cations at 2.23 Å, -1.34 e"]}, "layers_of_cations_from_the_top": {"coordination": [5.5, 6.3, 7.0, 6.6, 6.8, 6.4, 6.5, 5.6], "bond_A": [2.13, 2.141, 2.178, 2.157, 2.163, 2.148, 2.149, 2.124], "bader_charge_e": [2.61, 2.66, 2.69, 2.68, 2.69, 2.68, 2.66, 2.61]}, "spacings_between_them_A": [1.494, 1.993, 1.696, 1.921, 1.644, 2.128, 1.372], "their_changes_from_the_crystal's_percent": [-16.9, 10.9, -5.6, 6.9, -8.5, 18.4, -23.7], "each_face's_anions_and_any_foreign_ones_inside": {"top": ["2 O on 2 cations at 2.06 Å, -1.26 e", "6 O on 3 cations at 2.17 Å, -1.31 e"], "bottom": ["1 O on 2 cations at 2.04 Å, -1.25 e", "7 O on 3 cations at 2.16 Å, -1.32 e"]}, "cell_A": [[5.204, 0.0, 0.0], [0.0, 14.379, 0.0], [0.0, 0.0, 27.7]], "fractional_positions": {"O": "0.8973 0.7532 0.7475; 0.8992 0.2541 0.7474; 0.3139 0.0110 0.7358; 0.3114 0.5086 0.7351; 0.8417 0.4979 0.7274; 0.8443 0.9973 0.7273; 0.3426 0.2477 0.7225; 0.3406 0.7472 0.7223; 0.8080 0.1397 0.6671; 0.8086 0.6396 0.6669; 0.8099 0.8598 0.6654; 0.8097 0.3612 0.6652; 0.3111 0.8866 0.6628; 0.3112 0.3866 0.6623; 0.3059 0.1160 0.6591; 0.3066 0.6156 0.6590; 0.7033 0.0013 0.6043; 0.7087 0.5031 0.6038; 0.2250 0.2527 0.6032; 0.2255 0.7531 0.6030; 0.7330 0.2484 0.5928; 0.7330 0.7471 0.5927; 0.1879 0.9998 0.5887; 0.1949 0.4987 0.5882; 0.3068 0.6307 0.5366; 0.2955 0.1304 0.5349; 0.7977 0.3846 0.5335; 0.8009 0.8814 0.5334; 0.7940 0.1167 0.5331; 0.3005 0.8720 0.5328; 0.2954 0.3700 0.5317; 0.8031 0.6165 0.5309; 0.2024 0.5031 0.4712; 0.7041 0.2563 0.4700; 0.6923 0.9943 0.4684; 0.1935 0.7481 0.4682; 0.1976 0.0038 0.4679; 0.7029 0.7535 0.4675; 0.7058 0.4962 0.4661; 0.2006 0.2454 0.4650; 0.3029 0.3781 0.4106; 0.3022 0.8738 0.4100; 0.7660 0.1271 0.4085; 0.2900 0.6245 0.4051; 0.7842 0.6264 0.4004; 0.7948 0.3658 0.3986; 0.7942 0.8814 0.3985; 0.2748 0.1236 0.3980; 0.1847 0.2596 0.3409; 0.1780 0.9905 0.3392; 0.6476 0.4982 0.3370; 0.1382 0.7520 0.3366; 0.6461 0.7514 0.3363; 0.1372 0.4978 0.3358; 0.6789 0.0159 0.3350; 0.6817 0.2344 0.3342; 0.1470 0.1268 0.2783; 0.6491 0.3709 0.2717; 0.6472 0.8808 0.2716; 0.6496 0.6237 0.2705; 0.1780 0.6254 0.2699; 0.1786 0.3744 0.2672; 0.1761 0.8727 0.2667; 0.5899 0.1245 0.2525", "Zr": "0.0624 0.8689 0.7225; 0.0639 0.3706 0.7223; 0.0777 0.1311 0.7220; 0.0762 0.6303 0.7215; 0.5594 0.0013 0.6782; 0.5605 0.5019 0.6775; 0.5133 0.2517 0.6586; 0.5133 0.7505 0.6583; 0.0092 0.1246 0.5975; 0.0072 0.8764 0.5961; 0.0066 0.3776 0.5958; 0.0102 0.6238 0.5954; 0.5049 0.9995 0.5379; 0.5066 0.5007 0.5367; 0.5023 0.2514 0.5328; 0.5049 0.7517 0.5323; 0.9907 0.1240 0.4695; 0.9969 0.3755 0.4647; 0.9930 0.8776 0.4642; 0.9936 0.6238 0.4639; 0.4857 0.5019 0.4074; 0.4812 0.7485 0.4067; 0.4887 0.9979 0.4058; 0.4874 0.2525 0.4052; 0.9850 0.1249 0.3438; 0.9043 0.6248 0.3252; 0.9172 0.3714 0.3245; 0.9162 0.8783 0.3242; 0.3961 0.4973 0.2811; 0.3923 0.7520 0.2809; 0.4202 0.2432 0.2788; 0.4214 0.0073 0.2787"}}, "notes_on_the_results": {"doubts": ["Any faces with which it leaves its phase are passed over, so its faces needn't be those that it has at other thicknesses.", "No barrier towards the lower film was calculated, so this one may only rest on a shoulder on the way there."]}, "run_times": ["a crystal's r²SCAN+rVV10 relaxation in VASP, with steps from PET-MAD, 10 runs (12 to 24 atoms): 274 to 1,537 s each on 16 vCPUs (AMD EPYC, Intel Xeon).", "a search of the faces with the learned potential PET-MAD, 4 runs (48 to 96 atoms): 190 to 1,122 s each on 16 vCPUs (AMD EPYC, Intel Xeon).", "a film's r²SCAN+rVV10 relaxation in VASP, with steps from PET-MAD, 9 runs (48 atoms): 285 to 2,186 s each on 16 vCPUs (AMD EPYC, Intel Xeon).", "a film's r²SCAN+rVV10 relaxation in VASP, with steps from PET-MAD, 6 runs (96 atoms): 1,004 to 2,222 s each on 32 vCPUs (AMD EPYC, Intel Xeon).", "relaxations with the learned potential PET-MAD, 3 runs (48 to 96 atoms): 59 to 230 s each on 8 vCPUs (AMD EPYC, Intel Xeon).", "a film's single points in VASP, in r²SCAN+rVV10, r²SCAN, PBEsol and the LDA, with Bader's charges by critic2 (96 atoms): 2,630 s on 32 vCPUs (AMD EPYC).", "a film's one-shot HSE06 single point in VASP, after one in r²SCAN+rVV10 (96 atoms): 1,239 s on 32 vCPUs (AMD EPYC).", "a crystal's single points in VASP, in r²SCAN+rVV10, r²SCAN, PBEsol and the LDA, with Bader's charges by critic2, 3 runs (12 to 24 atoms): 155 to 275 s each on 16 vCPUs (AMD EPYC).", "a crystal's one-shot HSE06 single point in VASP, after one in r²SCAN+rVV10 (24 atoms): 236 s on 16 vCPUs (AMD EPYC).", "a crystal's one-shot HSE06 single point in VASP, after one in r²SCAN+rVV10, 2 runs (12 atoms): 183 to 197 s each on 8 vCPUs (AMD EPYC).", "a crystal's r²SCAN+rVV10 relaxation in VASP, with steps from PET-MAD, 2 runs (12 atoms): 330 to 446 s each on 8 vCPUs (Intel Xeon)."]}